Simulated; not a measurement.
{"fragment": "Si(CH3)2(N(CH3)2)", "formula": "SiC4H12N", "face": "Mo(110)", "about": "Part of a network of reactions for the thermal atomic layer deposition of Mo on itself. The slab was cut from the crystal at rev-vdW-DF2's lattice (a = 3.149 Å), and is 6.7 Å thick, with its lowest 50% of atoms held. In rev-vdW-DF2's tests of this slab with Cl, CO and an adatom, a finer k-mesh than the energies' moved an energy of adsorption by up to 0.03 eV (1.5%), a wider cell (where the site was the same) by 0.02 eV (0.8%), and more held layers by 0.02 eV (0.9%), where the percentages are of those energies' mean size. ", "method": "Plane-wave PAW DFT. rev-vdW-DF2 made the structures and vibrations, from starts that learned potentials proposed, and r²SCAN+rVV10, optB88-vdW and RPBE are single points on those structures. optB88-vdW is close kin to rev-vdW-DF2, so their agreement shows little, and RPBE has no dispersion, so it binds large fragments too weakly. A star marks what is adsorbed. Each fragment is alone in its cell on a clean face, where a film that grows is crowded and rough. Energies are electronic, with no zero-point energy unless they say so. The slab is Mo64, with its lowest 32 atoms held, in a cell of 1.12 nm² by 25 Å, with a dipole correction. Its k-mesh is 2×2 shifted for structures and 3×3 for energies, which are extrapolated from a Gaussian smearing of 0.2 eV. Each energy had a search for lower electronic states. rev-vdW-DF2's also tested for a magnet, and the other methods have spin only where it found one. Free molecules and solids were relaxed in rev-vdW-DF2 too, in cells and meshes of their own, and each method has one cutoff for them and the slab. Atoms count as bonded within 1.22 times the sum of their covalent radii plus 0.1 Å, and hollows of different stacking aren't told apart. Wavenumbers are with the slab held still, so by the reduced mass the stretch of a bond to one of its atoms is too low, by up to about half where that atom is much the lighter.", "search": "The learned potential PET-MAD relaxed 112 starts, which were made by docking it at random sites. It then tried 96 changes to the lowest. Another learned potential relaxed 144 more starts. DFT relaxed 5 of the proposed structures.", "known_errors": ["Against 9 binding energies of H, O and small molecules on Ru, Rh and Ir, derived from measurements, the mean absolute error was 0.33 eV (29% of the mean size) in rev-vdW-DF2, 0.49 (43%) in r²SCAN+rVV10, 0.33 (29%) in optB88-vdW and 0.29 (25%) in RPBE. In rev-vdW-DF2, all of them were too strong. RPBE's error is mostly that of NH₃ and two alkanes, which it binds too weakly or not at all. In rev-vdW-DF2, 7 differences between them of over 0.2 eV (0.61 on average) were 25% off, and 100% had the right sign. So rev-vdW-DF2 missed our pass mark (0.2 eV and 25%, with differences under 50% off and 85% right in sign). Trends between faces are barely tested. No measured case had a halogen, a precursor or a large ligand, or was on Mo or a compound.", "A random 75 early fragments were searched again, about three times as hard and from another seed. In rev-vdW-DF2 that found a state over 0.1 eV lower (3% of a mean formation energy) in 6 of them, by at most 0.8 eV. The larger ones among them had had about 50 to 65 starts on PET-MAD, where later ones have 112."], "formation_energy_eV": {"reaction": "4 CH4(g) + NH3(g) + SiH4(g) → Si(CH3)2(N(CH3)2)* + 5.5 H2(g)", "rev-vdW-DF2": -0.09, "r²SCAN+rVV10": -0.04, "optB88-vdW": -0.09, "RPBE": 2.19, "range": "2.28 eV, 378% of their mean size (0.05 eV without RPBE)", "signs": "differ, but only by RPBE's"}, "in_rev-vdW-DF2": {"bonded": "N to 1 Mo; Si to 3 Mo; C to 1 Mo", "bonds_to_the_slab_Å": {"N5–Mo(s)": [2.29], "Si10–Mo(s)": [2.58, 2.77, 2.82], "C11–Mo(s)": [2.69]}, "own_bonds_Å": {"C1–N5": 1.47, "N5–C6": 1.48, "N5–Si10": 1.86, "Si10–C11": 1.92, "Si10–C15": 1.9}, "bader_charge_e": -0.33, "bader_charges_e": {"C1": 0.31, "N5": -1.36, "C6": 0.3, "Si10": 1.77, "C11": -0.74, "C15": -0.68}, "work_function_eV": {"clean": 4.84, "with_it": 3.89}, "d_band_centre_of_the_bonded_atoms_when_clean_eV": -0.21, "largest_move_of_a_slab_atom_Å": 0.15, "wavenumbers_cm-1": "59 80 88 117 179 189 193 210 217 244 247 283 311 317 353 368 445 538 618 647 705 725 765 812 897 1008 1069 1099 1124 1195 1217 1273 1307 1375 1389 1394 1402 1405 1414 1424 1427 1438 2587 2863 2882 2922 2931 2944 2950 2954 2971 3004 3019 3035", "poses_and_their_eV_above_it_on_the_structures_mesh": [["N to 1 Mo; Si to 3 Mo; C to 1 Mo", 0.0], ["N to 1 Mo; Si to 3 Mo", 0.14]], "structure_Å": "C1 0.00 0.00 3.05; H2 0.00 -1.00 2.58; H3 -0.19 -0.12 4.14; H4 1.01 0.43 2.92; N5 -1.00 0.88 2.43; C6 -0.94 2.20 3.11; H7 -1.10 2.08 4.20; H8 0.05 2.65 2.94; H9 -1.70 2.88 2.71; Si10 -2.73 0.23 2.22; C11 -2.72 -1.61 2.78; H12 -1.90 -1.77 3.51; H13 -2.59 -2.46 2.06; H14 -3.68 -1.80 3.28; C15 -3.77 1.04 3.59; H16 -4.78 0.60 3.55; H17 -3.88 2.13 3.45; H18 -3.34 0.84 4.58; Mo(s) -1.00 1.04 0.15; Mo(s) -3.77 1.05 0.00; Mo(s) -2.85 -1.55 0.10"}, "run_times": ["a search for a fragment's poses with the learned potential PET-MAD (82 atoms): 405 s on 16 vCPUs (AMD EPYC).", "relaxations with a learned potential, and not DFT (82 atoms): 21 s on one shared H100.", "rev-vdW-DF2 relaxation of a slab, 6 runs (64 to 82 atoms): 29 to 239 s each on 16 vCPUs (AMD EPYC, Intel Xeon).", "rev-vdW-DF2 single point on a slab, with a search for lower electronic states, 3 runs (64 to 82 atoms): 20 to 281 s each on 16 vCPUs (AMD EPYC).", "r²SCAN+rVV10 single point on a slab, with a search for lower electronic states, 2 runs (64 to 82 atoms): 166 to 193 s each on 16 vCPUs (AMD EPYC, Intel Xeon).", "optB88-vdW single point on a slab, with a search for lower electronic states, 2 runs (64 to 82 atoms): 41 to 59 s each on 16 vCPUs (AMD EPYC).", "RPBE single point on a slab, with a search for lower electronic states, 2 runs (64 to 82 atoms): 45 to 49 s each on 16 vCPUs (AMD EPYC).", "rev-vdW-DF2 force constants of an adsorbate by finite differences in the DFT code, 3 runs (82 atoms): 565 to 1,758 s each on 16 vCPUs (AMD EPYC, Intel Xeon)."]}